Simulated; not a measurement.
{"formula": "Ca3Zn9Al2", "space_group": "Immm", "property": "surface energy and work function", "of": {"face": "(0 1 1)", "terminations": ["Zn, with Zn at 0.64 Å and CaZnAl at 1.48 Å beneath it as cut", "Zn, with CaZnAl at 0.84 Å beneath it as cut"]}, "method": {"name": "r²SCAN on a slab", "program": "dft", "known_error": "In our r²SCAN tests, work functions were 0.2 eV too low on average and up to 0.7 (37 faces of 16 crystals), and five elements' mean surface energies within 21% of measurement; compounds' are untested."}, "notes": ["The surface stress is rough: in our test on one face of a metal, it went from 0.8 to 1.9 N/m with the mesh and the thickness.", "The cut breaks 23.4 Ca–Zn (3.08 to 3.41 Å), 11.7 Zn–Zn (2.63 to 2.72 Å), 5.9 Ca–Al (3.19 Å) and 5.9 Zn–Al (2.79 Å) bonds per nm², for the two new faces together.", "The slab's two sides differ, so its energy and stress are their means, and any pair of numbers is in the order of the terminations.", "The slab is bare and stoichiometric. A learned potential (PET-OMat) chose its cut and starting positions, from which r²SCAN relaxed it, with its middle held. A reconstruction may have been missed, and no other thickness was tried."], "structure": {"cell": {"a": 4.305, "b": 9.193, "c": 12.926}, "sites": [["Ca", "2a", 0, 0, 0], ["Ca", "4i", 0, 0, 0.2954], ["Zn", "2d", 0.5, 0, 0.5], ["Zn", "8l", 0, 0.2821, 0.1324], ["Zn", "8l", 0, 0.3587, 0.3355], ["Al", "4h", 0, 0.1935, 0.5]], "relaxed_in": "r²SCAN", "starting_structure": "a calculated one from the Alexandria database", "slab": {"atoms": 28, "thickness_A": 15.0, "surface_cell": {"a": 4.31, "b": 8.22, "gamma": 74.8}}}, "values": {"mean_surface_energy_J_per_m2": 0.99, "work_function_eV": [3.9, 3.57], "mean_tensile_surface_stress_averaged_over_directions_N_per_m": -0.1, "outer_atoms_move_out_from_slab_middle_A": [{"Zn": -0.42}, {"Zn": -0.24}]}, "ground_state": {"method": "r²SCAN", "program": "dft", "energy_above_hull_meV_per_atom": 18, "magnetic_order": "none"}, "notes_on_the_results": {"notes": ["Another cut of this face gives 0.98 J/m²."]}, "run_times": {"this_property": ["The learned potential PET-OMat, first guess at the structure, which DFT may not use (14 atoms): 8 s on 4 vCPUs (AMD EPYC).", "The learned potential PET-OMat, screening and relaxations of candidate slabs, 4 runs (at most 112 atoms): from 40 s (1 face) to 4.8 min (13 faces) on 16 vCPUs, summing to 7.8 min.", "r²SCAN relaxation in a fixed cell, 4 runs (cell with vacuum): from 36 s (70 atoms, 12 k-points, 5 steps) to 63 s (56 atoms, 25 k-points, 5 steps) on 16 vCPUs, summing to 3.0 min.", "r²SCAN single point, 8 runs: from 31 s (14 atoms, 819 k-points) to 65 s (28 atoms, 78 k-points, cell with vacuum) on 16 vCPUs, summing to 6.6 min.", "Together these used 4.7 vCPU-hours.", "These runs were for 4 cuts of its faces together."]}}